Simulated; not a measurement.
{"title": "Selective deposition: the packing of a layer of SiMe₃(NHSiMe₃) [hexamethyldisilazane] on methylated amorphous SiO₂ (a model of SiOCH), with 2.8 Si–CH₃ and 1.4 OH per nm²", "series": [{"series": "Selective deposition: a layer of SiMe₃(NHSiMe₃) [hexamethyldisilazane] on each surface", "what_changes": "the surface"}, {"series": "Selective deposition: a layer of each inhibitor on methylated amorphous SiO₂ (a model of SiOCH), with 2.8 Si–CH₃ and 1.4 OH per nm²", "what_changes": "the inhibitor"}], "layer": "a layer of SiC₃H₉ from SiMe₃(NHSiMe₃), held by Si–O bonds, in place of some of the face's H", "equation": "SiMe₃(NHSiMe₃) + H* → SiC₃H₉* + SiC₃H₁₁N", "notation": "A star marks what is bound to the surface.", "method": {"slab": "The slab was cut from a glass that the learned potential PET-MAD-S 1.6 quenched from the melt, and that r²SCAN+rVV10 relaxed to zero stress. Its lower part is held, and the cut bonds there are capped with H or OH. That potential chose which silanols to condense, and CH₃ then took the place of four of the six OH that were left. One OH lies in the open, and the other is sheltered, on a Si that also bears a CH₃. r²SCAN+rVV10 relaxed that, and found none of a learned potential's annealed forms lower. For this record DFT relaxed all but the 34 held atoms of the slab's 109 (Si₂₉C₄H₂₀O₅₆), in a periodic cell of 12.05 by 12.04 Å at 91° (1.45 nm²) that is 27.5 Å high.", "dft": "Plane-wave PAW DFT, with a cutoff of 540 eV (around which the plane waves fade out), the Γ point alone, Gaussian smearing of 0.01 eV and a dipole correction. Each gas is one molecule in a box, at the same cutoff. Structures were converged on r²SCAN+rVV10's own forces, nearly always to 0.04 eV/Å, and to 0.1 unless a doubt says otherwise, by our optimiser, in which a learned potential only chooses the next point. Each energy is then a single point with a search for lower electronic states, magnetic ones included. The values in HSE06-D3(BJ), optB88-vdW, rev-vdW-DF2 and ωB97M-V are such single points on r²SCAN+rVV10's structures, and not those methods' own minima or saddles.", "form": "Its form is the product of a first reaction on the clean face: exchange of its NHSiMe₃ with the face's O–H.", "search": "Molecules were added one at a time, from 187 starts in all, which the potential PET-MAD (PET-MAD-S 1.6, learned from r²SCAN without spin), with D3(BJ) added, relaxed and ranked. In that search each took the lowest site that was left, and the earlier ones kept theirs, though DFT may have preferred other sites at each coverage. The best were also annealed from 450 K with a second learned potential. At each listed coverage DFT took a few steps from the best few of each search, and relaxed the lowest. A lower packing may exist.", "lower_forms": "In r²SCAN+rVV10, a start from the face's shape under a tert-butyl inhibitor found the cell with 2 molecules 0.44 eV lower. DFT relaxed each such form, in which molecules or protons have moved, and perhaps some of the face's own atoms and bonds. The energies below are the lowest forms', but the structures, their other properties and the run times are the first search's."}, "known_errors": ["This method's transition states missed our check against measurements: r²SCAN+rVV10 put 18 of 19, mostly of small molecules on silicon and metals, lower against the gas than experiments do, and was off by 0.38 eV on average (76% of their mean size, or 3.7 decades in a rate at 250 °C), and rev-vdW-DF2 by 0.30 eV (59%). A second check judged r²SCAN+rVV10's mean errors by pass marks that we fixed beforehand. Its measurements are mostly of small molecules, and its desorptions mostly of weakly bound ones, near 200 K. The 55 free-energy barriers to desorption from metals were 22% off, mostly too high, which passes, but is no better than guessing one value for all (rev-vdW-DF2 was 30% off, mostly too low, and misses). Without Au and Ag r²SCAN+rVV10's error is 32%, which would miss. The 31 on bare oxides and graphite were 18% off, which passes (rev-vdW-DF2 was 29% off, and misses). The 20 prefactors of desorption were 1.5 decades off, mostly too high, which only just passes, but is no better than guessing one value for all. The 16 free-energy barriers to a first reaction on metals were 26% off, mostly too low, which misses (rev-vdW-DF2 was 26% off, mostly too low, and misses). The 14 free-energy barriers to a layer's decomposition on metals were 51% off, mostly too high, which misses, and is no better than guessing one value for all (rev-vdW-DF2 was 50% off, and misses). The worst was four times too high, in a perfect layer that left its fragments no free site, and 3 more layers gave no value. The 10 chances that a precursor reacts at a collision were 4.2 decades off, too high in 8, which misses, and is no better than guessing one value for all (rev-vdW-DF2 was 4.0 decades off, too high in 8, and misses). About half of those references are our estimates from the dose that saturates a face, whereas the calculation is for its best site. The 12 chances that H₂ or CH₄ reacts at a collision with a metal were 1.6 decades off, too high in 12, which passes (rev-vdW-DF2 was 1.0 decades off, too high in 10, and passes). The 43 full layers' densities were 27% off, which misses. On metals the outcome was right for 42 of 43 molecules that react on heating, and 18 of 27 that leave whole, which misses. Another 5 of its slowest cases hadn't ended. No rate was checked for a precursor of Mo, Ru or Hf, on a native oxide, or for any precursor on a layer.", "Of 30 random early layers that were searched again, twice as hard and from another seed, 28 (nine on conductors) were compared in r²SCAN+rVV10, as the other two had since been given another form. The full layer's count changed in 10 (36%), by one molecule in seven and by two in three, so its density is rough. At the same coverage the mean energy of adding moved by 0.05 eV on average (4% of its mean size), either way. The first molecule's moved by over 0.1 eV in five, and by 0.69 eV (32%) at most.", "This is one patch of 1.5 nm² of one glass, whose sites differ from each other and from other patches'. It has strained small rings, and hollows about 5 Å deep. Its methyls are all on top, where a real low-k film also has them inside, and often pores.", "Every molecule takes one form, that of the first on the clean face, and counts only if it lies about as close to the face as that. Later reactions, such as further bonds to the face or cross-links, are left out, as are the barriers to adding each molecule. The cell holds a whole number of molecules, so the density comes in steps of 0.69 per nm². A real layer has disorder and gaps that so small a cell can't show.", "Energies are electronic ones, extrapolated to no smearing, with no zero-point, thermal or entropy terms and no spin–orbit coupling. They hold for this slab and coverage, and the slab's size wasn't varied for this case.", "These are calculated steps on ideal slabs, and no forecast of whether or where a film grows, even where the methods agree. A rule that we built on such steps called 22 of 50 published cases of selective deposition rightly (44%), where always saying “no selectivity” gets 25.", "The SiOCH slab may not be in its lowest form. "], "doubts": ["Some of these results are doubtful; see the notes after them."], "coverages": {"about": "An energy of adding is the equation's, for each molecule that was added since the row before, and is negative where that is favourable. Heights are those of each molecule's top atom above the clean face's four highest heavy atoms. The hidden share and the widest opening (a circle's diameter) are of the molecules' van der Waals spheres, seen from straight above. The spacing is the mean distance to the nearest molecule's foot. Charges are Bader's, for each molecule's largest fragment. All but the energies are r²SCAN+rVV10's.", "in_order": [{"molecules": 0, "per_nm2": 0.0, "protons_on_the_face": {"O–H": 2}, "dipole_e_Å": -0.13, "levels_from_the_vacuum_eV": {"highest_filled": -7.73, "lowest_empty": -1.43}}, {"molecules": 1, "per_nm2": 0.7, "is": "the full layer", "energy_of_adding_eV": {"r²SCAN+rVV10": -0.82, "rev-vdW-DF2": -0.8, "optB88-vdW": -0.92, "HSE06-D3(BJ)": -0.89, "ωB97M-V": -0.84}, "bonds_to_the_face": {"Si–O": {"for_each_molecule": 1.0, "mean_Å": 1.66}}, "heights_Å": [3.5], "spacing_Å": 12.0, "hidden_share": 0.22, "widest_opening_Å": 10.0, "charge_e": 0.87, "protons_on_the_face": {"O–H": 1}, "dipole_e_Å": 0.05, "levels_from_the_vacuum_eV": {"highest_filled": -7.04, "lowest_empty": -1.19}}, {"molecules": 2, "per_nm2": 1.4, "is": "one more than the full layer", "bonds_to_the_face": {"Si–O": {"for_each_molecule": 1.0, "mean_Å": 1.67}}, "heights_Å": [3.3, 3.4], "spacing_Å": 6.1, "hidden_share": 0.43, "widest_opening_Å": 5.8, "charge_e": 0.86, "dipole_e_Å": 0.24, "levels_from_the_vacuum_eV": {"highest_filled": -6.9, "lowest_empty": -0.98}}]}, "full_layer": {"criterion": "By our own criterion the layer is full once further molecules would each gain over 0.5 eV less than the first, on average. That is the least limit that we use.", "molecules": 1, "per_nm2": 0.7, "count_by_each_method_among_the_listed_coverages": {"r²SCAN+rVV10": 1, "rev-vdW-DF2": 1, "optB88-vdW": 1, "HSE06-D3(BJ)": 1, "ωB97M-V": 1}}, "values": [{"quantity": "the energy of adding the first molecule", "eV": {"r²SCAN+rVV10": -0.82, "rev-vdW-DF2": -0.8, "optB88-vdW": -0.92, "HSE06-D3(BJ)": -0.89, "ωB97M-V": -0.84}, "agreement": "The slab's 5 methods with dispersion agree on the sign, and span 0.12 eV, or 15% of r²SCAN+rVV10's value."}], "structure": {"about": "The full layer as r²SCAN+rVV10 relaxed it, in Å, without the hydrogens on carbon. The vacuum lies along +z.", "cell_in_the_plane": [[12.05, 0.0], [-0.18, 12.04]], "molecules": ["Si 11.59 0.30 17.29; C 10.98 1.59 18.49; C 10.68 -1.31 17.52; C 13.43 0.07 17.42"], "atoms_of_the_face_that_they_are_bonded_to": "O 11.27 0.88 15.77"}, "notes_on_the_results": {"doubts": ["The layer that we call full hides 22% of the face, not counting the face's own groups, and has an opening 10.0 Å wide. One more molecule can be added, and only our criterion on its energy stops the layer there."]}, "run_times": ["search for a layer's packing with the learned potential PET-MAD and D3(BJ), 3 runs (122 to 148 atoms): 2 to 403 s each on 32 vCPUs (AMD EPYC).", "r²SCAN+rVV10 relaxation, with the learned potential PET-MAD choosing the steps, 2 runs (109 atoms): 27 to 78 s each on 16 vCPUs (AMD EPYC).", "r²SCAN+rVV10 single point, with a search for lower electronic states, 4 runs (109 to 133 atoms): 56 to 71 s each on 16 vCPUs (AMD EPYC).", "anneals by molecular dynamics, and relaxations with a learned potential, and not DFT, 2 runs (121 to 133 atoms): 182 to 205 s each on one shared H100.", "r²SCAN+rVV10 start of a relaxation, with the learned potential PET-MAD choosing the steps, 8 runs (121 to 133 atoms): 41 to 65 s each on 16 vCPUs (AMD EPYC).", "r²SCAN+rVV10 relaxation of a molecule in the DFT code, with the learned potential PET-MAD choosing the steps, 2 runs (16 to 28 atoms): 58 to 59 s each on 8 vCPUs (AMD EPYC).", "r²SCAN+rVV10 single point of a molecule in the DFT code, with a search for lower electronic states, 2 runs (16 to 28 atoms): 48 to 54 s each on 8 vCPUs (AMD EPYC).", "rev-vdW-DF2 single point, with a search for lower electronic states, 4 runs (109 to 133 atoms): 48 to 64 s each on 16 vCPUs (AMD EPYC, Intel Xeon).", "optB88-vdW single point, with a search for lower electronic states, 4 runs (109 to 133 atoms): 45 to 74 s each on 16 vCPUs (AMD EPYC, Intel Xeon).", "HSE06-D3(BJ) single point, with a search for lower electronic states, 2 runs (109 to 121 atoms): 15 to 16 s each on one H100.", "ωB97M-V single point, with a search for lower electronic states, 3 runs (109 to 133 atoms): 22 to 34 s each on one H200.", "ωB97M-V single point, with a search for lower electronic states (121 atoms): 29 s on one H100.", "HSE06-D3(BJ) single point, with a search for lower electronic states, 2 runs (109 to 133 atoms): 12 to 19 s each on one H200.", "rev-vdW-DF2 single point of a molecule in the DFT code, with a search for lower electronic states, 2 runs (16 to 28 atoms): 32 to 42 s each on 8 vCPUs (AMD EPYC).", "optB88-vdW single point of a molecule in the DFT code, with a search for lower electronic states, 2 runs (16 to 28 atoms): 36 to 48 s each on 8 vCPUs (AMD EPYC, Intel Xeon).", "HSE06-D3(BJ) single point of a molecule in the DFT code, with a search for lower electronic states (28 atoms): 15 s on one H200.", "ωB97M-V single point of a molecule in the DFT code, with a search for lower electronic states (28 atoms): 19 s on one H200.", "HSE06-D3(BJ) single point of a molecule in the DFT code, with a search for lower electronic states (16 atoms): 54 s on 8 vCPUs (AMD EPYC).", "ωB97M-V single point of a molecule in the DFT code, with a search for lower electronic states (16 atoms): 116 s on 8 vCPUs (AMD EPYC)."]}